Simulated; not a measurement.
{"formula": "Sr3Mg2Al9", "space_group": "Immm", "property": "electric field gradients and quadrupole couplings", "method": {"name": "r²SCAN", "program": "dft", "known_error": "In our tests on 74 crystals, 83 quadrupole couplings of various elements lay typically 10% from the measured ones, and within 25% four times in five, though small ones can be far off."}, "notes": ["The gradients are for atoms at rest. Vzz is the tensor's principal value of largest size. A coupling is the size of eQVzz/h, for the isotope's tabulated quadrupole moment Q (Stone, IAEA, INDC(NDS)-0833, 2021). A site's number counts its element's sites in the structure's order."], "caution": "Some of these results are doubtful; see the notes after them.", "structure": {"cell": {"a": 4.599, "b": 10.065, "c": 13.825}, "sites": [["Sr", "2a", 0, 0, 0], ["Sr", "4i", 0, 0, 0.3015], ["Mg", "4h", 0, 0.1923, 0.5], ["Al", "2d", 0.5, 0, 0.5], ["Al", "8l", 0, 0.2769, 0.1464], ["Al", "8l", 0, 0.3647, 0.337]], "relaxed_in": "r²SCAN", "starting_structure": "a calculated one from the Alexandria database"}, "values": {"sites": {"Sr1": {"Vzz_1e21_V_per_m2": -1.71, "asymmetry": 0.5, "isotope": "87Sr", "quadrupole_coupling_size_MHz": 12.6, "highest_NQR_line_MHz": 2.06}, "Sr2": {"Vzz_1e21_V_per_m2": -2.04, "asymmetry": 0.01, "isotope": "87Sr", "quadrupole_coupling_size_MHz": 15.0, "highest_NQR_line_MHz": 2.5}, "Mg": {"Vzz_1e21_V_per_m2": -0.38, "asymmetry": 0.06, "isotope": "25Mg", "quadrupole_coupling_size_MHz": 1.85, "highest_NQR_line_MHz": 0.555}, "Al1": {"Vzz_1e21_V_per_m2": -0.86, "asymmetry": 0.7, "Vzz_axis": "along a", "isotope": "27Al", "quadrupole_coupling_size_MHz": 3.06, "highest_NQR_line_MHz": 0.849}, "Al2": {"Vzz_1e21_V_per_m2": 1.74, "asymmetry": 0.49, "Vzz_axis": "at 78° to its shortest bond (to Al)", "isotope": "27Al", "quadrupole_coupling_size_MHz": 6.16, "highest_NQR_line_MHz": 1.77}, "Al3": {"Vzz_1e21_V_per_m2": 0.48, "asymmetry": 0.63, "Vzz_axis": "at 79° to its shortest bond (to Al)", "isotope": "27Al", "quadrupole_coupling_size_MHz": 1.72, "highest_NQR_line_MHz": 0.483}}}, "ground_state": {"method": "r²SCAN", "program": "dft", "energy_above_hull_meV_per_atom": 36, "magnetic_order": "none"}, "notes_on_the_results": {"notes": ["At Al1, a coarser mesh of k-points changes the gradient by 7%.", "By Löwdin's projections, Al1's p orbital along the axis of Vzz holds 1.02 electrons, and the two across it 0.77 each on average; Al2's p orbital along the axis of Vzz holds 0.70 electrons, and the two across it 0.79 each on average; Al3's p orbital along the axis of Vzz holds 0.77 electrons, and the two across it 0.79 each on average. These counts move charge from anions to cations, so they compare only between sites with like neighbours, and to about 0.03 electron. In our tests such counts followed large changes of a gradient, but not always those of about 10%.", "At Sr1, Sr2 and Mg, a coarser mesh of k-points may change the gradient by up to a quarter, or by 0.04 × 10²¹ V/m² where it is small."]}, "run_times": {"this_property": ["r²SCAN single point with electric field gradients, 2 runs (14 atoms): 6 s (288 k-points) and 11 s (675 k-points) on 16 vCPUs (AMD EPYC).", "r²SCAN single point (14 atoms, 288 k-points): 9 s on 16 vCPUs (AMD EPYC).", "Together these used 6.9 vCPU-minutes."]}}